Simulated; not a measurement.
{"formula": "Ti6RhGa", "space_group": "Amm2", "property": "Bader charges", "method": {"name": "r²SCAN, with Bader's analysis of the density", "program": "our DFT code", "known_error": "In our tests on over 100 crystals, our DFT code's and VASP's mean charges of an element differed by 0.01 e in the median, and by about 0.3 e at most, in perchlorates, where our DFT code's match a calculation with all the electrons."}, "notes": ["Sites are numbered by element in the order of the structure's list, and are given only where an element's atoms differ by 0.05 e or more.", "A Bader charge is not an oxidation state: in a salt it's usually smaller, and in an alloy it also counts how the atoms share the space.", "Our own script averages the atoms' charges, and gives any maximum of the density on a bond between two like atoms of a non-metal or metalloid to those atoms.", "Electrons between the atoms, as in an electride, count as an atom's unless the density has a maximum there.", "The remaining notes are on the crystal's structure and ground state.", "r²SCAN can give a metal moments that are too large, or that the real one lacks, and can choose the wrong order."], "values": {"mean_charges_e": {"Ti": 0.7, "Rh": -2.52, "Ga": -1.69}, "charges_of_unlike_sites_e": {"Ti1": 0.6, "Ti2": 0.29, "Ti3": 0.79, "Ti4": 0.87}, "mean_basin_volumes_Å3": {"Ti": 13.4, "Rh": 26.7, "Ga": 23.0}}, "structure": {"cell": {"a": 4.502, "b": 6.265, "c": 9.224}, "sites": [["Ti", "2a", 0, 0, 0], ["Ti", "2b", 0.5, 0, 0.2328], ["Ti", "4d", 0, 0.2403, 0.7357], ["Ti", "4e", 0.5, 0.2243, 0.5064], ["Rh", "2a", 0, 0, 0.4694], ["Ga", "2b", 0.5, 0, 0.7781]], "relaxed_in": "r²SCAN", "starting_structure": "a calculated one from the Alexandria database"}, "ground_state": {"method": "r²SCAN", "program": "our DFT code", "energy_above_hull_meV_per_atom": 78, "magnetic_order": "antiferromagnetic"}, "run_times": {"this_property": ["Our DFT code, r²SCAN single point with Bader charges (16 atoms, 336 k-points, spin-polarised): 69 s on 16 vCPUs (AMD EPYC)."]}}